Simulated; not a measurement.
{"formula": "BaMgAu5Si2", "space_group": "P4/mmm", "property": "Bader charges", "method": {"name": "r²SCAN, with Bader's analysis of the density", "program": "our DFT code", "known_error": "In our tests on over 100 crystals, our DFT code's and VASP's mean charges of an element differed by 0.01 e in the median, and by about 0.3 e at most, in perchlorates, where our DFT code's match a calculation with all the electrons."}, "notes": ["Sites are numbered by element in the order of the structure's list, and are given only where an element's atoms differ by 0.05 e or more.", "A Bader charge is not an oxidation state: in a salt it's usually smaller, and in an alloy it also counts how the atoms share the space.", "Our own script averages the atoms' charges, and gives any maximum of the density on a bond between two like atoms of a non-metal or metalloid to those atoms.", "Electrons between the atoms, as in an electride, count as an atom's unless the density has a maximum there.", "The values leave out spin–orbit coupling."], "structure": {"cell": {"a": 4.675, "c": 9.27}, "sites": [["Ba", "1a", 0, 0, 0], ["Mg", "1b", 0, 0, 0.5], ["Au", "1c", 0.5, 0.5, 0], ["Au", "4i", 0, 0.5, 0.3345], ["Si", "2h", 0.5, 0.5, 0.2584]], "relaxed_in": "r²SCAN", "starting_structure": "a calculated one from the Alexandria database"}, "values": {"mean_charges_e": {"Ba": 1.44, "Mg": 1.62, "Au": -1.01, "Si": 1.0}, "charges_of_unlike_sites_e": {"Au1": -1.24, "Au2": -0.96}, "mean_basin_volumes_Å3": {"Ba": 27.6, "Mg": 6.0, "Au": 28.7, "Si": 12.8}}, "ground_state": {"method": "r²SCAN", "program": "our DFT code", "energy_above_hull_meV_per_atom": 76, "magnetic_order": "none"}, "run_times": {"this_property": ["Our DFT code, r²SCAN single point with Bader charges (9 atoms, 432 k-points): 29 s on 4 vCPUs (AMD EPYC)."]}}